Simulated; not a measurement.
{"formula": "Ba2ZnNbO6", "space_group": "Fm-3m", "property": "magnetic ordering temperature, exchange couplings and magnons", "method": {"name": "r²SCAN linear response, with a classical Monte Carlo", "program": "The DFT code and UppASD 6.0.2", "known_error": "Our tests had too few crystals with such spins to give its error, but a weak ferromagnet's temperature can be over ten times too high."}, "notes": ["These values belong to the calculated collinear order, which may well not be the real one, and another order would have others.", "The spins are turned slightly, with all the electrons free to relax, and the energy is mapped on E = −Σ J e·e over pairs of unit vectors, so a positive J favours parallel spins.", "The response is on a k-mesh of 729 points, with 112 empty bands and a smearing of 0.1 eV.", "The Curie–Weiss temperature is much rougher than an ordering temperature, and can have the wrong sign where couplings compete.", "The remaining notes are on the crystal's structure and ground state.", "r²SCAN can give a metal moments that are too large, or that the real one lacks, and can choose the wrong order."], "caution": "Some of these results are doubtful; see the notes after them.", "structure": {"cell": {"a": 8.158}, "sites": [["Ba", "8c", 0.25, 0.25, 0.25], ["Zn", "4a", 0, 0, 0], ["Nb", "4b", 0.5, 0.5, 0.5], ["O", "24e", 0.2563, 0, 0]], "relaxed_in": "r²SCAN", "starting_structure": "a calculated one from the Alexandria database"}, "values": {"curie_temperature_K": null}, "ground_state": {"method": "r²SCAN", "program": "dft", "energy_above_hull_meV_per_atom": 84, "magnetic_order": "ferromagnetic"}, "notes_on_the_results": {"notes": ["None of the figures below is given as a value, since its spins lie on molecules or small clusters, whose atoms turn together, and the model takes each atom for a spin of its own.", "An oxide or a halide without a gap is often a false metal, whose couplings can be far from the real crystal's.", "In this calculation it is a metal. Its spins are Zn 0.14 and O 0.14 μB, with what they induce around them.", "The chief couplings in meV, each with the first atom's number of such neighbours: Zn–O +6.84 (6 at 2.09 Å), +3.94 (6 at 6.07 Å); O–O +2.58 (4 at 2.81 Å), +2.00 (4 at 2.96 Å), +7.89 (1 at 3.98 Å), −0.05 (4 at 4.08 Å), +2.91 (1 at 4.18 Å), +0.77 (8 at 5.77 Å), +0.09 (4 at 5.77 Å). They are chosen by strength, number and nearness, and the strongest left out is Zn–Zn +1.84 (6 at 8.16 Å).", "All of one atom's couplings add up to: Zn +62.9, O +45.5 meV. The model fades them out between 7 and 14 Å, and each sum is of the faded ones, though the chief couplings are given whole.", "In the model this order is stable against every small turn, so no spiral, canting or other order lies lower.", "In a classical Monte Carlo (UppASD) it orders at 152 K, against 188 K in mean field. Moments this small change their size as they turn, which the model leaves out, so the temperatures may be wrong by a factor of two or more. The Curie–Weiss temperature is +186 K.", "Magnons, by UppASD's linear spin-wave theory without anisotropy: their band is 1050 meV wide, and the stiffness D of ħω = Dq² is 1840 meV Å². That is an exchange stiffness A of 5.3 pJ/m. The higher magnons would be broadened by the electrons' spin flips. The model holds these small moments at a fixed size, so its magnons may be far off.", "The remaining notes are on the crystal's structure and ground state.", "The crystal's carriers and moments are those of holes in its anions' p bands. A functional without exact exchange spreads such holes too far, and so can a hybrid on the same symmetric structure. A real crystal would probably trap them, on single anions or in bonds between two, and not be a magnetic metal."]}, "run_times": {"this_property": ["r²SCAN single point (10 atoms, 5×5×5 k-mesh, spin-polarised, light settings): 8 s on 4 vCPUs (Intel Xeon).", "r²SCAN single point with exchange couplings (10 atoms, 9×9×9 k-mesh, spin-polarised): 7.4 min on 16 vCPUs (AMD EPYC).", "UppASD, classical Heisenberg Monte Carlo temperature scan with the model's ground state and spin waves (7 spins and 2,079 couplings per cell, supercells of some thousands of spins): 48 s on 16 vCPUs (AMD EPYC).", "Together these used 2.2 vCPU-hours."]}}